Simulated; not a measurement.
{"formula": "Fe3Pd2Pt2", "space_group": "C2/m", "property": "magnetocrystalline anisotropy and orbital moments", "method": {"name": "r²SCAN with spin–orbit coupling, in the projected form, by second variation, summed by tetrahedra, without the spins' canting", "program": "dft", "known_error": "On 20 ferromagnetic metals in our tests, given their measured structures and orders, it had the measured easy direction for 16 and the anisotropy constant within a factor of two for 10, but another order can reverse its sign. r²SCAN has no unique form for spins that can tilt. On 60 random magnets with small cells, in the DFT code but with smearing, older PAW data and coarser k-meshes, the spin–orbit part in its multicollinear form, which we trust less, differed from the projected form's by a median of 21%, and had the other sign for 6."}, "notes": ["The anisotropy field is 2K/M, the magnetic hardness is √(K/μ₀M²), and the bound on the energy product is for a coercivity as large as that field.", "With so heavy an element, second variation can be a third off a self-consistent result.", "The anisotropy is for 0 K, and includes the dipolar energy. We haven't tested the orbital moments against measurements.", "An element's sites are numbered as they come in the structure.", "The remaining notes are on the crystal's structure and ground state.", "r²SCAN puts the magnetic metals Cr, Fe and Co too low in energy beside many of their compounds, so one that has been made can seem unstable, most of all where that element is among its competing phases.", "r²SCAN can give a metal moments that are too large, or that the real one lacks, and can choose the wrong order."], "structure": {"cell": {"a": 8.621, "b": 3.729, "c": 6.201, "beta": 98.83}, "sites": [["Fe", "2a", 0, 0, 0], ["Fe", "4i", 0.291, 0, 0.8499], ["Pd", "4i", 0.1407, 0, 0.4232], ["Pt", "4i", 0.4205, 0, 0.2582]], "relaxed_in": "r²SCAN", "starting_structure": "a calculated one from the Alexandria database"}, "values": {"anisotropy_constant_MJ_per_m3": 2.38, "anisotropy_energy_meV_per_magnetic_atom": 0.49, "easy_axis": "[−0.96 0 1]", "hard_axis": "b", "direction_is_clear_of_the_k_point_error": true, "anisotropy_field_T": 4.7, "magnetic_hardness_parameter": 1.36, "bound_on_the_energy_product_kJ_per_m3": 323, "spin_magnetisation_T": 1.27, "orbital_moments_μB": {"spins along [−0.96 0 1]": {"Fe1": 0.053, "Fe2": 0.068, "Pd": 0.014, "Pt": 0.116}, "spins along [0.58 0 1]": {"Fe1": 0.074, "Fe2": 0.061, "Pd": 0.01, "Pt": 0.097}}}, "ground_state": {"method": "r²SCAN", "program": "dft", "energy_above_hull_meV_per_atom": 51, "magnetic_order": "ferromagnetic"}, "notes_on_the_results": {"notes": ["Spin–orbit coupling is added to the collinear state by second variation. In r²SCAN the spin moments within atomic spheres are Fe1 3.20, Fe2 3.29, Pd 0.24, Pt 0.42 μB. The magnetic atoms are taken to be those of Fe1 and Fe2.", "The easiest direction is [−0.96 0 1]. Spins along [0.58 0 1] cost 0.49 meV per magnetic atom more, and along b, the hardest, 0.96. The barrier between the first two is K = 2.38 MJ/m³, to within about 0.09 from the k-points and how they are summed.", "In meV per magnetic atom, the energy along [0.58 0 1] less that along [−0.96 0 1] is made of +0.43 from spin–orbit coupling in second variation with smearing, +0.04 from removing the smearing and +0.02 from the dipolar fields between the atoms (without a sample's shape). Half the change in each element's spin–orbit energy is Fe +0.03, Pd +0.14, Pt +0.23. That splits what two elements cause together equally between them, and would add up to the first part if second order were exact.", "Orbital moments are means over a site's atoms, projected on orthogonalised (Löwdin) atomic orbitals, in second variation, and positive where parallel to the atom's spin.", "The dipolar part is summed over the spin density of the run without spin–orbit coupling. It leaves out each atom's field on itself, taking an atom to be all the points that lie nearest to it.", "In its projected form, r²SCAN sees the spin density only along the direction that is being tested, so a tilt of the spins away from that direction has no exchange field. Symmetry lets the spins cant when they lie along some of these directions. The projected form leaves out the energy of that canting, which can exceed the whole anisotropy, and reverse its sign.", "The finest k-mesh has 10,800 points. The directions' energies are summed on it by tetrahedra, which have no smearing but converge more slowly with the k-mesh. The density, the spin and orbital moments and the elements' shares have a Gaussian smearing of 0.1 eV. The PAW data and the cutoff, of 627 eV, are the defaults of the DFT code."]}, "run_times": {"this_property": ["r²SCAN single point (7 atoms, 400 k-points, spin-polarised): 79 s on 4 vCPUs (Intel Xeon).", "NumPy and SciPy, dipolar sum over the spin density: 6 s on 4 vCPUs (Intel Xeon).", "r²SCAN single point with force-theorem magnetic anisotropy, continued from the converged state, 2 runs (7 atoms, 400 k-points, spin-polarised): 13 min (3,200-point k-mesh for the non-self-consistent bands) and 30 min (10,800-point k-mesh for the non-self-consistent bands) on 4 vCPUs (Intel Xeon).", "Together these used 3.0 vCPU-hours."]}}